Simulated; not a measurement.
{"formula": "KLaSiSe4", "space_group": "P2_1", "property": "piezoelectric response", "method": {"name": "r²SCAN+rVV10, from the Berry phases and stresses of strained cells, the Born charges and the vibrations at Γ, at 0 K, with the response to a field in r²SCAN", "program": "dft", "known_error": "In our tests of r²SCAN on three crystals like wurtzite, d₃₃ was 2 to 20% from the measured one, and a soft crystal's coefficients, or those whose electrons' and atoms' parts largely cancel, can be much further off."}, "notes": ["The coefficients are the independent ones of one domain, in Voigt's notation, with x along a and y in the plane of a and b. e is for a held strain, and d for a free crystal. Both change sign in the inverted crystal.", "The remaining notes are on the crystal's structure and ground state.", "The gap in r²SCAN+rVV10 is typically 20 to 30% too narrow, by our tests."], "structure": {"cell": {"a": 6.812, "b": 6.967, "c": 8.915, "beta": 107.93}, "sites": [["K", "2a", 0.2325, 0, 0.4342], ["La", "2a", 0.2688, 0.0103, 0.947], ["Si", "2a", 0.2877, 0.4829, 0.1892], ["Se", "2a", 0.0922, 0.4814, 0.3506], ["Se", "2a", 0.099, 0.449, 0.9305], ["Se", "2a", 0.4769, 0.7411, 0.7611], ["Se", "2a", 0.4883, 0.75, 0.2269]], "relaxed_in": "r²SCAN+rVV10", "starting_structure": "a calculated one from the Materials Project"}, "values": {"largest_longitudinal_e_C_per_m2": 0.75, "largest_longitudinal_d_pC_per_N": 16.2, "largest_shear_d_pC_per_N": 17.8, "size_of_hydrostatic_d_pC_per_N": 10.1, "largest_longitudinal_g_mV_m_per_N": 123, "largest_thickness_coupling_k2_percent": 8.6, "largest_shear_thickness_coupling_k2_percent": 3.8, "largest_clamped_film_e31f_C_per_m2": 0.27, "largest_harvesting_figure_GPa": 0.91, "e_C_per_m2": {"e14": 0.0, "e16": -0.02, "e21": 0.15, "e22": 0.75, "e23": -0.06, "e25": -0.02, "e34": -0.04, "e36": 0.04}, "d_pC_per_N": {"d14": -0.3, "d16": -1.9, "d21": -0.2, "d22": 16.2, "d23": -6.0, "d25": -1.7, "d34": -3.3, "d36": 3.1}, "elastic_constants_GPa": {"C11": 53.4, "C12": 14.0, "C13": 13.9, "C22": 50.1, "C23": 10.1, "C33": 36.5, "C44": 10.8, "C55": 13.8, "C66": 12.9, "C15": -9.4, "C25": 1.0, "C35": 1.8, "C46": -0.6}}, "ground_state": {"method": "r²SCAN+rVV10", "program": "dft", "energy_above_hull_meV_per_atom": 0, "magnetic_order": "none"}, "notes_on_the_results": {"notes": ["The longitudinal e is largest in size along b, at +0.75 C/m². Of that, −0.10 comes from the electrons with the atoms held, and +0.85 from the atoms' shifts, to which the vibration at 52 cm⁻¹ (74% Se and 21% La, by kinetic energy) gives +0.68.", "A plate's most nearly longitudinal thickness vibration has a coupling k² of up to 8.6%, with the plate's normal along b. Along it, the static permittivity with the cell held is 13.4, and the stiffness against stretching is 50 GPa. A shear thickness vibration's k² is up to 3.8%, with the normal along (x, y, z) = (0.15, 0.70, 0.70). Its motion is along (x, y, z) = (0.16, −0.59, 0.79), with an e of 0.24 C/m² in size and a stiffness at zero field of 16.3 GPa. The static permittivity along that normal is 10.2.", "In a film that its substrate holds in the plane, the transverse coefficient e₃₁,f, which is the charge on its faces for a stretch in the plane, is up to 0.27 C/m² in size, with the film's normal along (x, y, z) = (−0.57, 0.49, 0.66). With that normal, e₃₁,f is +0.27 C/m² for a stretch along (x, y, z) = (0.45, 0.86, −0.25), against 0.00 for one across that. Of the +0.27, −0.06 comes from the electrons with the atoms held, and +0.33 from the atoms' shifts, to which the vibration at 52 cm⁻¹ (74% Se and 21% La, by kinetic energy) gives +0.19. The harvesting figure e₃₁,f²/ε is up to 0.91 GPa, with the normal along (x, y, z) = (−0.30, 0.42, 0.86), where e₃₁,f is 0.26 C/m² in size and the film's relative permittivity is 8.5.", "In size, the largest longitudinal d is 16.2 pC/N, along b. The largest voltage coefficient g of a plate with electrodes on its faces, which is d over the free crystal's permittivity, both along its normal, is 123 mV m/N, along b. The largest shear coefficient of any cut is 17.8 pC/N in size, with the field along (x, y, z) = (0.07, 0.83, 0.56), and the shear in a plane that contains the field. The hydrostatic coefficient, which is the polarisation that an equal pressure on all sides gives, is 10.1 pC/N in size. For a field along the polar axis, in whichever sense gives the larger result, the least of the three principal strain coefficients is −6.1 pC/N."]}, "run_times": {"this_property": ["r²SCAN+rVV10 finite-difference Γ-point phonons with their ground state (14 atoms, 40 k-points): 3.6 min on 16 vCPUs (AMD EPYC).", "r²SCAN DFPT permittivity and Born charges with their ground state (14 atoms, 40 k-points, further k-points of its own for the field's response): 36 s on 16 vCPUs (AMD EPYC).", "r²SCAN+rVV10 single point with Berry-phase polarisation, 5 runs (14 atoms, 48 k-points): 35 to 38 s each on 4 vCPUs (AMD EPYC), summing to 3.0 min.", "r²SCAN+rVV10 single point with Berry-phase polarisation, 4 runs (14 atoms, 48 k-points): 14 to 16 s each on 16 vCPUs (AMD EPYC), summing to 62 s.", "Together these used 96 vCPU-minutes."]}}